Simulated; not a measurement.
{"formula": "NaTl3Pa2Te6", "space_group": "C2/m", "property": "refractive index and optical absorption", "method": {"name": "r²SCAN+rVV10 by independent particles, moved to HSE06's gap, without excitons, local fields, phonons or spin–orbit coupling", "program": "dft", "known_error": "We have no test on magnets, and in our tests on 54 other crystals with direct gaps over 1.2 eV, it missed the refractive index measured below the gap by 3% on average."}, "notes": ["Spin–orbit coupling, which is left out, splits a partly filled f shell, and may change the gap and this spectrum markedly.", "The onsets share the error of HSE06's gap. We have no test on such magnets, and in our tests on four magnetic dioxides of actinides HSE06 missed the measured gap by 0.3 eV on average.", "The remaining notes are on the crystal's structure and ground state.", "Few compounds of Pa have been made, so a missing competing phase is likelier than usual.", "A partly filled 5f shell has several states in r²SCAN, and a calculation can end in one that is up to 0.1 eV per atom above the lowest, with another gap and another ranking of the magnetic orders.", "With moments on an open 5f shell, the gap in r²SCAN+rVV10 was typically one to two thirds of HSE06's in our tests, both without spin–orbit coupling, which may narrow them.", "With spin–orbit coupling a gap in r²SCAN+rVV10 is usually too narrow, so it needn't be nearer the real one than the gap without.", "r²SCAN+rVV10 can choose the wrong magnetic order, or give one to a crystal that really has none."], "caution": "Some of these results are doubtful; see the notes after them.", "values": {"refractive_index_at_long_wavelengths": 2.85, "electronic_permittivity": 8.14, "refractive_index_at_589_nm": 3.2, "refractive_index_at_589_nm_by_polarisation": {"nearly perpendicular to the ab plane": 3.08, "at 7° from b": 3.17, "at 8° from a": 3.35}, "birefringence_at_long_wavelengths": 0.186, "birefringence_at_589_nm": 0.274, "abbe_number": null, "onset_of_direct_absorption_at_1_per_μm_eV": 1.65, "onset_above_band_gap_eV": 0.35, "onset_of_direct_absorption_at_10_per_μm_eV": 2.88, "direct_absorption_at_589_nm_per_μm": 1.4, "efficiency_of_an_ideal_solar_cell_0.5_μm_thick_by_direct_absorption_percent": 19.6}, "structure": {"cell": {"a": 20.767, "b": 4.505, "c": 9.571, "beta": 108.67}, "sites": [["Na", "2a", 0, 0, 0], ["Tl", "2c", 0, 0, 0.5], ["Tl", "4i", 0.3447, 0, 0.1754], ["Pa", "4i", 0.3368, 0, 0.6805], ["Te", "4i", 0.17, 0, 0.1032], ["Te", "4i", 0.1749, 0, 0.5572], ["Te", "4i", 0.4856, 0, 0.7544]], "relaxed_in": "r²SCAN+rVV10", "starting_structure": "a calculated one from the Alexandria database"}, "ground_state": {"method": "r²SCAN+rVV10", "program": "dft", "energy_above_hull_meV_per_atom": 38, "magnetic_order": "antiferromagnetic"}, "notes_on_the_results": {"notes": ["Every transition is moved up by 0.81 eV, which makes the least direct gap 1.43 eV, as in HSE06. The band gap in HSE06 is 1.31 eV, and without phonons nothing is absorbed between the two.", "The transition across r²SCAN+rVV10's least direct gap is forbidden or nearly so: its Kane energy 2|p|²/m is under 0.01 eV. The first transition at that point whose mean Kane energy is 1 eV or more lies 1.91 eV higher.", "Some polarisation reaches 1 per μm at 1.56 eV, and at 2.12 eV all of them do, a spread of 0.56 eV. The first polarisation lies at 57° from b and the last at 13° from a, 72° apart. In between, the strongest absorption falls back to 1.8 per μm, at 2.02 eV.", "Up to 8 eV, the mean ε₂, smoothed by 0.1 eV, has a peak of 15 at 5.0 eV.", "Light of 589 nm lies above the direct gap, so the index there is the real part of a complex one, which we haven't tested and which can change fast with the wavelength. The mean index rises by 0.3227 from 656 to 486 nm, for an Abbe number of 6.8, which doesn't count, since the crystal absorbs at or near those wavelengths.", "Sunlight (AM1.5G) offers 35.7 mA/cm² above the band gap of 1.31 eV, of which a film 500 nm thick on a mirror, with no reflection at its front, absorbs 21.3 by direct transitions. With only the radiative loss of a perfect absorber with that gap, a film's efficiency would be 19.6%. That is as uncertain as the absorption near the edge.", "The shift exceeds the gap that it corrects, so the strength of the absorption near the edge is uncertain. Where that absorption is strong, the index is uncertain too, even at long wavelengths. In a magnet one shift for all transitions is crude, and those within an ion's own shell, which colour many such crystals, are missing. With Tl and Pa, spin–orbit coupling could lower the edge by anything from almost nothing to about 1.2 eV, and no value from this spectrum is corrected for that. If p, d or f levels of Tl, Pa and Te form a band edge, spin–orbit coupling mixes them, which can brighten a weak or forbidden transition, though not one that parity forbids, and can shrink the spread between polarisations. r²SCAN+rVV10 misplaces the f levels of Pa, so the transitions from or to them are unreliable.", "The remaining notes are on the crystal's structure and ground state.", "The ground state's moments on protactinium are the spins alone, without the orbital moments that spin–orbit coupling brings. The real moments on protactinium, and their order, may be quite different, or they may vanish.", "The ground state's band edges weren't searched for again with spin–orbit coupling, so its gap with that may be too wide."]}, "run_times": {"this_property": ["HSE06 single point with band energies, 2 runs (24 atoms, 8 k-points, bands at 4 k-points, spin-polarised): 29 to 96 min each on 32 vCPUs (Intel Xeon).", "PBEsol+U single point, with its SCF unconverged (24 atoms, 6 k-points, spin-polarised): 3.6 min on 4 vCPUs (Intel Xeon).", "PBEsol+U single point, 2 runs (24 atoms, 6 k-points, spin-polarised): 40 s to 19 min each on 4 vCPUs (Intel Xeon).", "PBEsol+U search for the lowest filling of the orbitals (24 atoms, 6 k-points, spin-polarised, light settings): 23 min on 4 vCPUs (Intel Xeon).", "r²SCAN+rVV10 single point with independent-particle optics, with its SCF unconverged, 4 runs (24 atoms, 48 k-points, spin-polarised): from 17 min (1 k-point for the optics, 88 empty bands) to 34 min (192 empty bands) on 16 vCPUs (Intel Xeon), summing to 1.8 h.", "r²SCAN+rVV10 single point with independent-particle optics, 2 runs (24 atoms, 48 k-points, spin-polarised): 28 min (1 k-point for the optics, 88 empty bands) and 69 min (192 empty bands, k·p interpolation between the k-points) on 32 vCPUs (Intel Xeon).", "Together these used 149 vCPU-hours."]}}